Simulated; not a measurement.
{"formula": "V2Rh3Cu", "space_group": "Cmmm", "property": "plasma frequency and Fermi velocity", "method": {"name": "r²SCAN", "program": "The DFT code and BoltzTraP2 26.3.1", "known_error": "In our tests on 28 metals, its plasma frequencies missed the measured ones by 13% in the median and were mostly too high, most of all in the magnets Fe and FeSn, at 1.7 and 2.6 times the measured."}, "notes": ["BoltzTraP2 interpolated the bands from 13202 irreducible k-points. The sums over the Fermi surface are at 300 K, without spin–orbit coupling. The plasma frequency is Drude's, unscreened. All electrons are taken to have one mean free path λ, which isn't calculated. Correlations that make electrons heavier are left out.", "These are the figures of the magnetic order that is given, and can change much with that order.", "The remaining notes are on the crystal's structure and ground state.", "r²SCAN can give a metal moments that are too large, or that the real one lacks, and can choose the wrong order."], "caution": "The crystal's structure or ground state is in some doubt; see the notes after the results.", "structure": {"cell": {"a": 3.923, "b": 11.58, "c": 3.494}, "sites": [["V", "4i", 0, 0.3334, 0], ["Rh", "2c", 0.5, 0, 0.5], ["Rh", "4j", 0, 0.1671, 0.5], ["Cu", "2a", 0, 0, 0]], "relaxed_in": "r²SCAN", "starting_structure": "a calculated one from the Alexandria database"}, "values": {"plasma_frequency_eV": 2.98, "rms_fermi_velocity_1e5_m_per_s": 2.77, "resistivity_times_mean_free_path_1e-16_ohm_m2": 17.5, "lowest_plasma_frequency_eV": 2.48, "highest_plasma_frequency_eV": 3.27, "resistivity_times_mean_free_path_along_best_axis_1e-16_ohm_m2": 14.5, "resistivity_times_mean_free_path_along_worst_axis_1e-16_ohm_m2": 21.4}, "ground_state": {"method": "r²SCAN", "program": "dft", "energy_above_hull_meV_per_atom": 40, "magnetic_order": "antiferromagnetic", "kind_of_order_is_decided_in_this_method": false}, "notes_on_the_results": {"notes": ["The plasma frequency is 3.27 eV along a, 3.14 along b and 2.48 along c, with a root mean square of 2.98. On their own k-mesh, these sums have 0.59 states per eV and atom at the Fermi level.", "The resistivity times λ is 14.5 × 10⁻¹⁶ Ω m² along a, 17.9 along b and 21.4 along c, with a harmonic mean of 17.5.", "The remaining notes are on the crystal's structure and ground state.", "The magnetic order is undecided, since the lowest states are too close to rank with confidence."]}, "run_times": {"this_property": ["r²SCAN single point with band energies, 53 runs (12 atoms, 540 k-points, spin-polarised): from 20 s (bands at 440 k-points) to 89 s (bands at 378 k-points) on 16 vCPUs, summing to 47 min.", "BoltzTraP2, band interpolation and Boltzmann transport, 4 runs (12 atoms, 16 bands): from 5 s (221 irreducible k-points) to 16 s (1,513 irreducible k-points) on 4 vCPUs, summing to 34 s.", "BoltzTraP2, band interpolation and Boltzmann transport, 2 runs (12 atoms, 16 bands): 60 s (4,163 irreducible k-points) and 10 min (13,202 irreducible k-points) on 32 vCPUs.", "Together these used 19 vCPU-hours."]}}